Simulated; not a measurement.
{"formula": "MnPSe3", "space_group": "R-3", "property": "relaxed structure and ground state", "method": {"name": "vdW-DF-cx", "program": "VASP 6.6.1", "in_general": "The crystal is relaxed with density functional theory in VASP, a plane-wave PAW code, using vdW-DF-cx, a nonlocal van der Waals functional, with spin. DFT starts from a learned potential's guess (PET-MAD or PET-OMat) where that lies near the starting structure, and from the starting structure too where the guess goes far. A few collinear magnetic orders are tried wherever a moment survives, and the relaxation keeps the starting symmetry unless such an order lowers it. All this is at 0 K, for perfectly ordered crystals, without zero-point energy, spin–orbit coupling or a Hubbard U. VASP gives the energies, forces and stresses, and our own optimiser moves the atoms and the cell, with the stress corrected for the finite cutoff.", "caveats": ["This functional's exchange is a GGA's, which makes a magnetic insulator's gap far too narrow, or closes it. In our test rev-vdW-DF2 gave NiCl₂ 1.0 eV, where HSE06 gave 4.2."]}, "notes": ["This functional's exchange is a GGA's, which makes a magnetic insulator's gap far too narrow, or closes it. In our test rev-vdW-DF2 gave NiCl₂ 1.0 eV, where HSE06 gave 4.2."], "values": {"volume_Å3_per_atom": 22.55, "density_g_per_cm3": 4.76, "formation_energy_eV_per_atom": -0.234, "band_gap_eV": 0.77, "least_direct_gap_eV": 0.95, "magnetic_order": "antiferromagnetic", "net_spin_moment_μB_per_formula_unit": 0.0, "largest_atomic_spin_moment_μB": 4.15}, "structure": {"cell": {"a": 6.31, "c": 19.616}, "sites": [["Mn", "6c", 0, 0, 0.1675], ["P", "6c", 0, 0, 0.4432], ["Se", "18f", -0.0078, 0.3282, 0.2527]], "relaxed_in": "vdW-DF-cx", "starting_structure": "a calculated one from the Materials Project", "before_relaxation": {"space_group": "R-3", "cell": {"a": 6.4, "c": 20.716}, "sites": [["Mn", "6c", 0, 0, 0.1676], ["P", "6c", 0, 0, 0.4464], ["Se", "18f", 0.0017, 0.3378, 0.2488]]}}, "notes_on_the_results": {"notes": ["Relaxed MnPSe₃: space group R-3, 10 atoms in the primitive cell, 22.55 Å³ per atom, 4.76 g/cm³", "Neighbours: Mn has 6 Se at 2.68 Å [MnSe₆ octahedron, angles 84 to 96°]. P has 3 Se at 2.22 Å and 1 P at 2.23 Å. Se has 1 P at 2.22 Å and 2 Mn at 2.68 Å. The shortest Mn–Mn distance is 3.64 Å.", "The strongest bonds, judged by their lengths, form layers, and the shortest contact between those is Se–Se at 3.78 Å.", "Formation energy: −0.234 eV per atom, from antiferromagnetic fcc Mn (space group Fm-3m, not its usual form), black P (space group Cmce; measured enthalpies usually start from red P or else from white P, which lies higher) and trigonal Se (space group P3_121).", "Magnetism: antiferromagnetic, with no net moment. Spins are opposed in all of the Mn–Mn pairs at 3.64 Å. The spins form alternating (101) layers, 1.8 to 3.5 Å apart. The moments within atomic spheres, whose radii are about 0.4 of each atom's shortest bond and so grow with it, are Mn ±4.15 μB.", "This is the lowest state found from eight collinear starts. On the structure relaxed from parallel spins, rougher runs with fewer k-points give the states these energies in meV per Mn, by the share of Mn–Mn pairs that are opposed: this order (all at 3.64 Å and all at 6.57 Å), −76; all at 3.64 Å and none at 6.57 Å, −74; 1/3 at 3.64 Å and all at 6.57 Å, −45; 1/3 at 3.64 Å and none at 6.57 Å, −44; parallel, 0. With each relaxed and with the full k-points, this state lies 82 meV per Mn below parallel spins. The list leaves out further states, from −37 up. In the list, the state at 0 is a metal.", "Band gap (vdW-DF-cx): 0.77 eV, indirect, from a point near k = (0.28, −0.14, 0.18) to a point near k = (0.34, 0.3, 0.13). The least direct gap is 0.95 eV, at a point near k = (0.59, −0.26, 0.7). Here k is in the reciprocal axes of the conventional cell."]}, "run_times": {"this_calculation": ["VASP, vdW-DF-cx single point, 4 runs (10 atoms, spin-polarised, light settings): from 71 s (25 k-points) to 2.4 min (128 k-points) on 16 vCPUs (AMD EPYC), summing to 7.5 min.", "VASP, vdW-DF-cx single point, 6 runs (20 atoms, spin-polarised, light settings): from 2.3 min (50 k-points) to 4.9 min (64 k-points) on 32 vCPUs, summing to 23 min.", "The learned potential PET-OMat, finite-difference Hessian to precondition DFT's relaxation, 5 runs (10 atoms): 8 to 10 s each on 4 vCPUs (AMD EPYC), summing to 45 s.", "VASP, vdW-DF-cx relaxation, 5 runs (10 atoms, spin-polarised): from 5.6 min (100 k-points, 3 steps) to 16 min (81 k-points, 7 steps) on 16 vCPUs, summing to 44 min.", "VASP, vdW-DF-cx single point with band energies (10 atoms, 100 k-points, bands at 203 k-points, spin-polarised): 5.5 min on 16 vCPUs (Intel Xeon).", "Together these used 28 vCPU-hours."]}}